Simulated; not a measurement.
{"formula": "YHf2Zn9", "space_group": "R-3m", "property": "a calculation that gave no result", "of": {"calculation": "magnetocrystalline anisotropy", "settings": {"functional": "r2SCAN", "self-consistent": false}}, "method": {"name": "magnetocrystalline anisotropy, for the crystal as relaxed in r²SCAN", "program": "dft"}, "notes": ["The remaining notes are on the crystal's structure and ground state.", "r²SCAN can give a metal moments that are too large, or that the real one lacks, and can choose the wrong order."], "structure": {"cell": {"a": 5.207, "c": 24.908}, "sites": [["Y", "3a", 0, 0, 0], ["Hf", "6c", 0, 0, 0.1446], ["Zn", "3b", 0, 0, 0.5], ["Zn", "6c", 0, 0, 0.3352], ["Zn", "18h", 0.1631, 0.8369, 0.2481]], "relaxed_in": "r²SCAN", "starting_structure": "a calculated one from the Alexandria database"}, "ground_state": {"method": "r²SCAN", "program": "dft", "energy_above_hull_meV_per_atom": 0, "magnetic_order": "ferromagnetic"}, "notes_on_the_results": {"notes": ["The anisotropy is not settled, since the spins' response to spin–orbit coupling could not be solved."]}, "run_times": {"this_calculation": ["r²SCAN single point with force-theorem magnetic anisotropy, stopped by an error (12 atoms, 196 k-points, spin-polarised): 37 s on 16 vCPUs (AMD EPYC)."]}}